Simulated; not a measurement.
{"formula": "Rb2SrMgH6", "space_group": "Fm-3m", "property": "refractive index and optical absorption", "method": {"name": "r²SCAN by independent particles, moved to HSE06's gap, without excitons, local fields, phonons or spin–orbit coupling", "program": "dft", "known_error": "In our tests on 54 crystals with direct gaps over 1.2 eV, it missed the refractive index measured below the gap by 3% on average, while Abbe numbers were about a quarter too high, and absorption near the edge was often only half the measured."}, "notes": ["The onsets share the error of HSE06's gap. In our tests on 150 semiconductors to which it gave 1 to 4 eV, HSE06 missed the measured gap by 0.3 eV on average, and was up to about 1 eV too narrow in ionic ones.", "The remaining notes are on the crystal's structure and ground state.", "The gap in r²SCAN is typically 20 to 30% too narrow, by our tests."], "structure": {"cell": {"a": 8.829}, "sites": [["Rb", "8c", 0.25, 0.25, 0.25], ["Sr", "4a", 0, 0, 0], ["Mg", "4b", 0.5, 0.5, 0.5], ["H", "24e", 0.2726, 0, 0]], "relaxed_in": "r²SCAN", "starting_structure": "a calculated one from the Open Quantum Materials Database"}, "values": {"refractive_index_at_long_wavelengths": 1.73, "electronic_permittivity": 3.01, "refractive_index_at_589_nm": 1.78, "abbe_number": 22, "onset_of_direct_absorption_at_1_per_μm_eV": 4.33, "onset_above_band_gap_eV": 0.39, "onset_of_direct_absorption_at_10_per_μm_eV": 4.82, "direct_absorption_at_589_nm_per_μm": 0, "efficiency_of_an_ideal_solar_cell_0.5_μm_thick_by_direct_absorption_percent": 0.0}, "ground_state": {"method": "r²SCAN", "program": "dft", "energy_above_hull_meV_per_atom": 42, "magnetic_order": "none"}, "notes_on_the_results": {"notes": ["Every transition is moved up by 0.56 eV, which makes the least direct gap 4.28 eV, as in HSE06. The band gap in HSE06 is 3.95 eV, and without phonons nothing is absorbed between the two.", "The transition across r²SCAN's least direct gap, at X, is forbidden or nearly so: its Kane energy 2|p|²/m is under 0.01 eV. The first transition at that point whose mean Kane energy is 1 eV or more lies 0.53 eV higher.", "Up to 11 eV, the mean ε₂, smoothed by 0.1 eV, has peaks of 2.1 at 5.0 eV, 2.4 at 5.7 eV and 7.7 at 7.4 eV."]}, "run_times": {"this_property": ["HSE06 single point with band energies (10 atoms, 3×3×3 k-mesh, bands at 4 k-points): 5 s on 16 vCPUs (AMD EPYC).", "r²SCAN single point with independent-particle optics (10 atoms, 5×5×5 k-mesh, 63 bands, k·p interpolation between the k-points): 16 s on 4 vCPUs (Intel Xeon).", "r²SCAN single point with independent-particle optics (10 atoms, 5×5×5 k-mesh, 1 k-point for the optics, 25 empty bands): 9 s on 4 vCPUs (Intel Xeon).", "Together these used 3.0 vCPU-minutes."]}}